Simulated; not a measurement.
{"formula": "BaCe2NiS5", "space_group": "I4/mcm", "property": "magnetic ordering temperature, exchange couplings and magnons", "method": {"name": "r²SCAN fit to collinear orders' energies, with a classical Monte Carlo", "program": "The DFT code and UppASD 6.0.2", "known_error": "On insulators in our tests, it came within a quarter of the measured ordering temperature for 8 of 17, and was mostly too high."}, "notes": ["The couplings are from the energies of collinear orders, with the relaxed crystal held. 18 runs were made, in cells of up to 36 atoms. The k-meshes have 24 to 75 points. The order's distortion, which is averaged out of the structure, is left out of these runs too. It lowers the calculated order, so the model can understate that order's stability and its ordering temperature.", "The Curie–Weiss temperature is much rougher than an ordering temperature, and can have the wrong sign where couplings compete.", "For Cr, Mn, Fe and Ni, r²SCAN's couplings are about 1.2 to 2.2 times too strong (judging by Alaei et al., arXiv:2504.15764). Classical spins order too low, which partly hides that in the temperature.", "The remaining notes are on the crystal's structure and ground state.", "r²SCAN leaves the 4f electron of trivalent Ce at the Fermi level, which can make an insulator a metal. A partly filled 4f shell has several states in r²SCAN, and a calculation can end in one that is up to 0.1 eV per atom above the lowest.", "Beside the open 4f shell of trivalent Ce, Eu or Yb, the gap in r²SCAN usually opens at the 4f levels, and was 4 to 8 times too narrow in our tests on five oxides.", "r²SCAN can choose the wrong magnetic order, or give one to a crystal that really has none."], "caution": "Some of these results are doubtful; see the notes after them.", "structure": {"cell": {"a": 7.855, "c": 13.516}, "sites": [["Ba", "4a", 0, 0, 0.25], ["Ce", "8h", 0.1624, 0.6624, 0], ["Ni", "4b", 0, 0.5, 0.25], ["S", "4c", 0, 0, 0], ["S", "16l", 0.1455, 0.6455, 0.3645]], "relaxed_in": "r²SCAN", "starting_structure": "a calculated one from the Alexandria database"}, "values": {"neel_temperature_K": null}, "ground_state": {"method": "r²SCAN", "program": "dft", "energy_above_hull_meV_per_atom": 9, "magnetic_order": "antiferromagnetic"}, "notes_on_the_results": {"notes": ["The fit is too poor for any of the figures below to be given as a value. Such a misfit comes from couplings of more than two spins, from orbitals that are filled differently in different orders, or from longer couplings than could be fitted.", "They are fitted to E = −Σ J e·e over pairs of unit vectors, so a positive J favours parallel spins. There are 7 couplings, out to 6.7 Å, which take in those of longer bonds. Of the couplings, 6 are too small to tell from none, and taken as none. The fit has no separate term for one bond within that reach, at 6.76 Å, so its coupling is either missing or taken in by others. The fit misses the energies by 12 meV per spin, where those energies span 53 meV per spin. The spins are Ce 0.9 and Ni 1.8 μB, by the orders' net moments. Spin–orbit coupling is left out, and the functional describes the f moments of Ce badly, so what follows may be far from the truth.", "The chief couplings in meV, each with the first atom's number of such neighbours and how their spins lie: Ce–Ce −34.2 (1 at 3.61 Å, opposed).", "All of one atom's couplings add up to: Ce +34.2, Ni 0.00 meV. In such a sum each counts as positive where it favours this order. In the model, parallel spins lie 23 meV per spin above this order, with the structure held.", "In the model this order is stable against every small turn, so no spiral, canting or other order lies lower.", "In a classical Monte Carlo (UppASD) it is disordered even at a twenty-fifth of the 132 K of mean field, so no ordering temperature or magnons are given. Its couplings of over a twentieth of the strongest join the spins only into small groups. The Curie–Weiss temperature is −47 K for these classical spins.", "With the same couplings, quantum spins that all had one S would have mean-field and Curie–Weiss temperatures (S + 1)/S times as large as these classical ones. But the model's moments differ in size, and if the real spins do too, no such factor holds.", "The remaining notes are on the crystal's structure and ground state.", "In its magnetic order, a distortion strains the crystal by up to 0.6% and shifts atoms by up to 0.07 Å, which is averaged out in the structure that is given."]}, "run_times": {"this_property": ["r²SCAN single point, 15 runs (spin-polarised): from 1.8 min (36 atoms, 36 k-points) to 79 min (36 atoms, 24 k-points) on 16 vCPUs (Intel Xeon), summing to 5.1 h.", "r²SCAN single point, 3 runs (18 atoms, 75 k-points, spin-polarised): 3.4 to 25 min each on 4 vCPUs (Intel Xeon), summing to 34 min.", "UppASD, classical Heisenberg Monte Carlo temperature scan with the model's ground state and spin waves (12 spins and 4 couplings per cell, supercells of some thousands of spins): 6 s on 16 vCPUs (AMD EPYC).", "Together these used 84 vCPU-hours."]}}